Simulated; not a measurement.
{"formula": "CuIn3P2Te2", "space_group": "P-4m2", "property": "point defect", "of": {"defect": "interstitial H"}, "method": {"name": "r²SCAN+rVV10 supercell at one k-point, searched from several starting structures in PBEsol, corrected for its size, and set against HSE06's band edges", "program": "VASP 6.6.1, with our DFT code for the band edges and the permittivity, and pydefect 0.10.1 for the correction", "known_error": "Hydrogen's levels were 0.07 eV from measured ones on average in eight semiconductors; formation energies were 0.5 eV off for Schottky and Frenkel pairs, nearly all in halides, and a like calculation of neutral oxygen vacancies was 0.8 eV off."}, "notes": ["Charges from +1 to −1 were calculated, in a supercell of 48 atoms whose images lie 9.5 Å apart. There, at one mean-value k-point, away from Γ, VASP relaxed twelve defect structures with PBEsol, and then, with r²SCAN+rVV10, the best at each charge that the defect held. A relaxation stops, often at its first step in the second functional, once it is predicted to gain under 4 meV more in the first or 8 meV in the second, and that gain is counted. One that runs out of steps may have up to 50 meV left. The size correction (after Kumagai and Oba) uses a static permittivity of 12.0 to 12.2 by axis, from our DFT code's perturbation theory with r²SCAN. That functional gives this crystal a direct gap of only 0.32 eV, so the permittivity is a rough one, from a coarse k-mesh that avoids the points of high symmetry.", "H₂ is taken as no richer than at 1000 K and 1 bar, and all else is at 0 K.", "Only its likeliest places were calculated, so a lower one may have been missed. Only the nearest neighbours are listed, so longer bonds may be left out.", "The remaining notes are on the crystal's structure and ground state.", "The ground state's two gaps alone don't show whether spin–orbit coupling has inverted the bands.", "r²SCAN+rVV10 puts Cu's and Ag's filled d levels too high, so such a compound's gap is typically 0.6 to 1.1 eV too narrow, and can close.", "With spin–orbit coupling a gap in r²SCAN+rVV10 is usually too narrow, unless the bands are inverted, so it needn't be nearer the real one than the gap without."], "values": {"host_band_gap_eV": 0.8, "stable_charges": [1, -1], "transition_levels": [{"charges": "+1/-1", "above_valence_band_eV": 0.51, "below_conduction_band_eV": 0.3}], "formation_energy_with_fermi_level_at_valence_band_top_eV": {"+1": 1.31, "-1": 2.32}, "formation_energy_with_fermi_level_in_mid_gap_eV": 1.71, "growth_for_these_energies": {"favours_the_defect": "most", "chemical_potentials_from_elements_at_0_K_eV": {"H": -0.71}, "in_equilibrium_with": ["H₂ gas at 1000 K and 1 bar"]}}, "structure": {"cell": {"a": 4.262, "c": 12.137}, "sites": [["Cu", "1a", 0, 0, 0], ["In", "1d", 0, 0, 0.5], ["In", "2f", 0.5, 0.5, 0.2639], ["P", "2g", 0, 0.5, 0.3817], ["Te", "2g", 0, 0.5, 0.8845]], "relaxed_in": "r²SCAN+rVV10", "starting_structure": "a calculated one, made by putting other elements into a structure from the Materials Project or the Crystallography Open Database and relaxing it with the learned potential PET-OMat"}, "ground_state": {"method": "r²SCAN+rVV10", "program": "our DFT code", "energy_above_hull_meV_per_atom": 12, "magnetic_order": "none"}, "notes_on_the_results": {"notes": ["Aligned by the mean electrostatic potential, HSE06's valence-band top lies 0.38 eV below r²SCAN+rVV10's, and its conduction-band bottom 0.11 eV above r²SCAN+rVV10's, whose gap is 0.31 eV with the supercell's settings. These values leave out spin–orbit coupling, which narrows the ground state's gap by 0.12 eV. Unless it is said below, a deep level stays put while those edges move, so its depth changes by that edge's shift.", "The level (+1/−1) takes more than one electron at once (negative U), and there the charge 0 lies 0.29 eV higher by a hydrogen-like estimate.", "At a charge of +1, it has 1 Cu at 1.56 Å. At a charge of −1, it has 2 In at 2.08 to 2.16 Å."]}, "run_times": {"this_property": ["Our DFT code, r²SCAN single point, 2 runs (8 atoms): 10 s (50 k-points) and 14 s (243 k-points) on 4 vCPUs (AMD EPYC).", "Our DFT code, r²SCAN single point with band energies, 4 runs (8 atoms): from 10 s (147 k-points, bands at 4 k-points) to 25 s (100 k-points, bands at 78 k-points) on 4 vCPUs (AMD EPYC), summing to 58 s.", "Our DFT code, HSE06 single point with band energies (8 atoms, 147 k-points, bands at 3 k-points): 2.2 min on 16 vCPUs (AMD EPYC).", "Our DFT code, HSE06 single point (8 atoms, 147 k-points): 69 s on 16 vCPUs (AMD EPYC).", "Our DFT code, r²SCAN DFPT permittivity and Born charges with their ground state (8 atoms, 36 k-points): 4.1 min on 4 vCPUs (AMD EPYC).", "Our DFT code, r²SCAN DFPT Γ-point phonons with their ground state (8 atoms, 36 k-points): 12 min on 4 vCPUs (AMD EPYC).", "pydefect, finite-size charge corrections, 12 runs: 2 to 3 s each on 4 vCPUs (AMD EPYC), summing to 34 s.", "Its runs, timed or not, include those on the perfect crystal, and any on an element, but not those behind its hull of competing phases."]}}